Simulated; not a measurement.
{"formula": "NiPdTeO6", "space_group": "P4_2nm", "property": "relaxed structure and formation energy", "method": {"name": "r²SCAN+U (U = 2.4 eV on Ni)", "program": "dft", "known_error": "On oxides and halides with a U in our tests, it missed measured formation enthalpies by 0.03 eV per atom and volumes by 1% on average. Its competing phases and elements may have used any of our builds. Put on one zero, their energies agreed within 0.13 meV per atom in nine of ten, but about one magnetic run in fifty ended in another state."}, "notes": ["A learned potential took the relaxation's first steps, and DFT finished it. No distortion of lower symmetry was looked for, except any that an order of spins or orbitals brings, so the crystal may be unstable against one.", "The values with spin–orbit coupling rest on a further run, with no atom moved and the spins started along c. All the others leave it out.", "The hull is built from a list of measured and predicted phases of these elements, in the same method. Most of those were relaxed by a learned potential and then loosely by DFT, which in a few left the potential's cell as it was.", "The energies of the metals with a U, and of O₂, F₂ and Cl₂, each have a shift that is fitted to measured formation enthalpies.", "A label such as O1 counts that element's sites, in the structure's order.", "Our list of phases has no other structure of this formula, so none was compared.", "Its gap is called direct or indirect in the zone of the magnetic cell, which is twice as large as the crystal's primitive cell and folds its bands.", "In our tests on oxides of divalent Mn or Ni, the gap in r²SCAN with a U was mostly too narrow, by up to 1.8 eV.", "r²SCAN+U can choose the wrong magnetic order, or give one to a crystal that really has none."], "structure": {"cell": {"a": 4.581, "c": 9.201}, "sites": [["Ni", "2a", 0, 0, 0], ["Pd", "2a", 0, 0, 0.3327], ["Te", "2a", 0, 0, 0.6679], ["O", "4c", 0.1903, 0.1903, 0.5042], ["O", "4c", 0.1926, 0.1926, 0.829], ["O", "4c", 0.1997, 0.1997, 0.1664]], "relaxed_in": "r²SCAN+U (U = 2.4 eV on Ni)", "before_relaxation": {"source": "a calculated one from the Alexandria database", "space_group": "P4_2nm", "cell": {"a": 4.64, "c": 9.331}, "sites": [["Ni", "2a", 0, 0, 0], ["Pd", "2a", 0, 0, 0.3325], ["Te", "2a", 0, 0, 0.6678], ["O", "4c", 0.1901, 0.1901, 0.5043], ["O", "4c", 0.1916, 0.1916, 0.8295], ["O", "4c", 0.199, 0.199, 0.1657]]}}, "values": {"formation_energy_eV_per_atom": -1.011, "energy_above_hull_meV_per_atom": 0, "band_gap_eV": 0.82, "gap_is_direct": true, "least_direct_gap_eV": 0.82, "density_g_per_cm3": 6.69, "volume_Å3_per_atom": 10.73, "magnetic_order": "antiferromagnetic", "kind_of_order_is_decided_in_this_method": true, "net_moment_μB_per_formula_unit": 0.0, "formation_energy_with_spin_orbit_eV_per_atom": -1.005, "band_gap_with_spin_orbit_eV": 0.84, "dimensions_of_bonding": 3, "is_polar": true, "nearest_neighbours_Å": {"Te–O": 1.94, "Pd–O": 1.99, "Ni–O": 2.0}, "neighbours": {"Ni": "6 O (2 at 2.00 and 4 at 2.01 Å) [NiO₆ octahedron, angles 77 to 101°]", "Pd": "6 O (2 at 1.99 and 4 at 2.00 Å) [PdO₆ octahedron, angles 76 to 102°]", "Te": "6 O (2 at 1.94 and 4 at 1.95 Å) [TeO₆ octahedron, angles 79 to 101°]", "O1": "1 Te at 1.95 Å, 1 Pd at 2.00 Å and 1 Ni at 2.01 Å", "O2": "1 Te at 1.94 Å, 1 Pd at 1.99 Å and 1 Ni at 2.01 Å", "O3": "1 Te at 1.95 Å, 1 Pd at 2.00 Å and 1 Ni at 2.00 Å"}, "shortest_distances_of_other_pairs_Å": {"Ni–Pd": 3.06}, "lowest_mixture_of_other_formulas": [{"formula": "NiTeO4", "space_group": "P2_1/c", "share_of_atoms": 0.667, "formation_energy_eV_per_atom": -1.219, "structure_is_from": "the Materials Project"}, {"formula": "PdO2", "space_group": "Pnnm", "share_of_atoms": 0.333, "formation_energy_eV_per_atom": -0.547, "structure_is_by_analogy": true}], "energy_above_that_mixture_meV_per_atom": -15}, "notes_on_the_results": {"notes": ["Through its 6 O, Ni shares edges with 1 Pd and 1 Te, and corners with 4 Pd and 4 Te. Through its 6 O, Pd shares edges with 1 Ni and 1 Te, and corners with 4 Ni and 4 Te. Through its 6 O, Te shares edges with 1 Ni and 1 Pd, and corners with 4 Ni and 4 Pd.", "The formation energy is relative to Ni's fitted energy, fcc Pd (ferromagnetic in r²SCAN, unlike the real metal; the moments lower that metal by about 10 meV per Pd atom), trigonal Te and O₂'s fitted energy.", "The relaxed crystal is itself among the listed phases, one from Alexandria.", "Occupations of the d shells' natural orbitals, out of 1 for each spin, with U = 2.4 eV on Ni: Ni, majority 1.00, 0.99 × 2, 0.98, 0.97 and minority 1.00, 0.99, 0.98, 0.15, 0.14."]}, "run_times": {"relaxation_and_ground_state": ["The learned potential PET-OMat, first guess at the structure, which DFT may not use (18 atoms): 9 s on 4 vCPUs (AMD EPYC).", "r²SCAN+U single point, 7 runs (18 atoms): from 14 s (100 k-points, light settings) to 41 s (192 k-points, spin-polarised) on 4 vCPUs (AMD EPYC), summing to 3.1 min.", "r²SCAN+U single point, 8 runs (spin-polarised): from 15 s (36 atoms, 75 k-points, light settings) to 46 s (36 atoms, 96 k-points) on 16 vCPUs, summing to 3.4 min.", "r²SCAN+U relaxation (18 atoms, 100 k-points, spin-polarised, 5 steps): 20 s on 16 vCPUs (AMD EPYC).", "r²SCAN+U single point with band energies, 4 runs (36 atoms, spin-polarised): from 33 s (32 k-points, bands at 13 k-points) to 3.0 min (96 k-points, bands at 130 k-points) on 16 vCPUs, summing to 6.8 min.", "r²SCAN+U+SOC single point with band energies (36 atoms, 32 k-points, bands at 13 k-points): 83 s on 16 vCPUs (AMD EPYC).", "Together these used 3.4 vCPU-hours."]}}